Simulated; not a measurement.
{"material": "amorphous Zr₀.₆Mg₀.₄O₁.₆ on Si", "family": "amorphous insulators on silicon, germanium and other cubic channels", "design": {"channel": "Si", "host": "Zr", "guest": "Mg", "share": 0.4, "nitrogen": 0}, "what": "one cell of amorphous Zr₀.₆Mg₀.₄O₁.₆", "formula": "Mg16Zr24O64", "method": "Quenched from the melt with the learned potential PET-MAD, which also gave the vibrations, and relaxed with its cell in r²SCAN (our DFT code). The gap with vibrations is from one snapshot, so its difference from the gap at rest is noisy. A gap is at Γ. It passes over one filled level for every 20 anions, and up to as many empty ones that are spread over fewer than ten atoms. The optical permittivity is from r²SCAN in VASP.", "check_against_measurements": {"summary": "This method failed its check, against internal photoemission from one group on 12 channels and photoemission from seven groups on silicon. Between channels, a change in the insulator's conduction edge over the channel's valence edge was 0.68 eV off (root mean square), where 0.5 was allowed and predicting no change gives 0.70. A change of insulator was 0.69 eV off for electrons, against 0.64, and 0.87 for holes, against 0.92. Without silica, both were about twice as far off as predicting no change. Against internal photoemission, the conduction edges of insulators other than silica lay 0.5 eV too low on silicon, on average, and 0.5 eV too high on germanium. Barriers for holes were 0.7 eV too high on average, and Al₂O₃'s and HfO₂'s on silicon 0.9 to 2.3 eV too high. Nine of the alloy channels weren't compared, SiGe among them. The channel's gap, which the barrier for electrons subtracts, is unchecked, as are the density, the permittivity and the bonds.", "properties": {}}, "caveats": ["By our own rule, a cell is partly crystallised if its cations' strongest Bragg peak is over half a perfect crystal's. Glassy ones have 0.15 to 0.4 of it, and some lie between.", "The hybrid's gaps of these glasses can miss those of real films by about 2 eV either way. Silica's is 9.9 eV against a measured 8.9 (Afanas'ev and Stesmans, 2000)."], "quench_ps": 13.8, "partly_crystallised": false, "density_g_cm3": 4.605, "optical_permittivity_zz": 3.909, "gap_ev": {"r2scan": 4.404, "hse06": 5.52, "dielectric_dependent_pbe0": 6.345, "dielectric_dependent_pbe0_with_vibrations": 6.049}, "cations": {"Mg": {"anions_around": 5.0, "median_bond_angstrom": 2.042}, "Zr": {"anions_around": 6.583, "median_bond_angstrom": 2.128}}, "largest_force_left_ev_angstrom": 0.051, "structure_from_learned_potential": {"lattice_angstrom": [[10.923, 0.0, 0.0], [0.0, 10.923, 0.0], [0.0, 0.0, 10.923]], "sites_fractional": [["Mg", 0.1686, 0.5612, 0.7695], ["Mg", 0.7576, 0.0636, 0.861], ["O", 0.1773, 0.1305, 0.6146], ["Zr", 0.9943, 0.8509, 0.8701], ["O", 0.0363, 0.7951, 0.2459], ["O", 0.054, 0.3143, 0.7348], ["O", 0.0242, 0.6675, 0.7555], ["Zr", 0.8714, 0.5955, 0.8369], ["O", 0.8369, 0.3328, 0.1717], ["Zr", 0.9524, 0.0956, 0.0839], ["Mg", 0.8579, 0.5026, 0.1217], ["O", 0.8586, 0.9648, 0.2131], ["Zr", 0.2626, 0.4735, 0.4421], ["Zr", 0.7198, 0.918, 0.4152], ["Mg", 0.0128, 0.3239, 0.2426], ["Mg", 0.2955, 0.097, 0.4868], ["O", 0.6286, 0.3035, 0.5819], ["O", 0.9272, 0.7083, 0.9859], ["O", 0.4647, 0.8056, 0.0137], ["O", 0.6159, 0.909, 0.573], ["O", 0.682, 0.77, 0.052], ["Mg", 0.2734, 0.0447, 0.2192], ["Zr", 0.0144, 0.1245, 0.6904], ["O", 0.4785, 0.7644, 0.3733], ["Zr", 0.5207, 0.1346, 0.1654], ["O", 0.8852, 0.4451, 0.9484], ["O", 0.2329, 0.6882, 0.0327], ["Zr", 0.5216, 0.8088, 0.1963], ["Zr", 0.5738, 0.6399, 0.9748], ["O", 0.8343, 0.7847, 0.7505], ["O", 0.6521, 0.3383, 0.8305], ["O", 0.3327, 0.2219, 0.8356], ["O", 0.4233, 0.5982, 0.883], ["O", 0.7767, 0.7533, 0.518], ["Zr", 0.0255, 0.3155, 0.9185], ["O", 0.8606, 0.6303, 0.2397], ["Zr", 0.5124, 0.4358, 0.1845], ["Zr", 0.025, 0.6186, 0.3245], ["O", 0.4154, 0.4031, 0.6902], ["O", 0.3212, 0.8614, 0.224], ["O", 0.6868, 0.6091, 0.8237], ["O", 0.9604, 0.152, 0.2783], ["Zr", 0.4773, 0.9712, 0.6843], ["Zr", 0.3335, 0.7785, 0.8904], ["O", 0.3463, 0.9142, 0.5421], ["O", 0.5228, 0.2975, 0.0445], ["O", 0.4643, 0.4508, 0.3729], ["Zr", 0.2047, 0.5272, 0.0952], ["O", 0.0771, 0.2522, 0.0824], ["O", 0.3125, 0.2986, 0.4774], ["O", 0.7071, 0.1054, 0.4178], ["O", 0.0763, 0.4217, 0.3921], ["O", 0.8336, 0.0809, 0.7028], ["Mg", 0.7716, 0.1942, 0.2729], ["O", 0.0398, 0.4971, 0.1665], ["Mg", 0.7638, 0.1784, 0.5708], ["Zr", 0.2964, 0.7977, 0.4027], ["O", 0.0716, 0.1198, 0.8753], ["O", 0.9277, 0.2497, 0.5453], ["O", 0.8534, 0.4832, 0.6846], ["Zr", 0.9518, 0.7738, 0.5829], ["O", 0.5966, 0.2829, 0.2755], ["O", 0.1749, 0.4639, 0.6128], ["Mg", 0.6745, 0.452, 0.6844], ["O", 0.0427, 0.9162, 0.6986], ["O", 0.3235, 0.9461, 0.7895], ["O", 0.5738, 0.9783, 0.2327], ["O", 0.1228, 0.7856, 0.493], ["O", 0.103, 0.0047, 0.1417], ["Mg", 0.5158, 0.6097, 0.4433], ["Zr", 0.7197, 0.3115, 0.0067], ["Zr", 0.9915, 0.4167, 0.5741], ["Zr", 0.0202, 0.9769, 0.3297], ["O", 0.9066, 0.9329, 0.4695], ["O", 0.6669, 0.4888, 0.0691], ["O", 0.4492, 0.1434, 0.596], ["O", 0.2183, 0.6056, 0.2967], ["O", 0.4098, 0.1394, 0.3254], ["O", 0.8797, 0.9572, 0.9669], ["O", 0.8636, 0.2061, 0.9378], ["O", 0.4947, 0.6147, 0.1585], ["O", 0.3449, 0.6244, 0.5093], ["Mg", 0.3446, 0.2792, 0.004], ["Mg", 0.4151, 0.5892, 0.6906], ["Mg", 0.2123, 0.8621, 0.654], ["Zr", 0.6668, 0.7475, 0.67], ["O", 0.5804, 0.0784, 0.801], ["O", 0.1927, 0.0043, 0.3738], ["O", 0.1616, 0.8797, 0.9388], ["O", 0.2693, 0.7019, 0.7339], ["O", 0.1591, 0.457, 0.924], ["O", 0.3546, 0.1086, 0.0708], ["Mg", 0.2455, 0.063, 0.9031], ["Mg", 0.1684, 0.8319, 0.1202], ["O", 0.3325, 0.4012, 0.1393], ["O", 0.9663, 0.601, 0.4988], ["Mg", 0.2517, 0.2947, 0.6714], ["Zr", 0.8338, 0.7924, 0.1473], ["Zr", 0.5047, 0.2552, 0.7521], ["Zr", 0.4988, 0.2664, 0.4438], ["O", 0.5137, 0.799, 0.7633], ["O", 0.7014, 0.1432, 0.0945], ["O", 0.6985, 0.7921, 0.2841], ["O", 0.5862, 0.5926, 0.6048]]}, "structure_after_r2scan": {"lattice_angstrom": [[11.077, 0.024, -0.422], [0.024, 11.031, 0.254], [-0.422, 0.254, 10.652]], "sites_fractional": [["Mg", 0.1589, 0.5879, 0.7601], ["Mg", 0.7671, 0.0692, 0.8561], ["O", 0.1856, 0.1027, 0.634], ["Zr", 0.0062, 0.874, 0.8575], ["O", 0.0308, 0.7975, 0.2206], ["O", 0.0626, 0.2943, 0.7399], ["O", 0.0181, 0.6899, 0.7474], ["Zr", 0.8808, 0.6233, 0.8599], ["O", 0.8282, 0.3344, 0.1894], ["Zr", 0.9858, 0.096, 0.0633], ["Mg", 0.8309, 0.5125, 0.1394], ["O", 0.8795, 0.985, 0.1885], ["Zr", 0.249, 0.4695, 0.4492], ["Zr", 0.7007, 0.9197, 0.3998], ["Mg", 0.0097, 0.3291, 0.2394], ["Mg", 0.2901, 0.0997, 0.4915], ["O", 0.6301, 0.2951, 0.5907], ["O", 0.9857, 0.7315, 0.9864], ["O", 0.5041, 0.7703, 0.0202], ["O", 0.6227, 0.9213, 0.5738], ["O", 0.7638, 0.7005, 0.997], ["Mg", 0.286, 0.0316, 0.2272], ["Zr", 0.0113, 0.1215, 0.6782], ["O", 0.4911, 0.7781, 0.4053], ["Zr", 0.5242, 0.1442, 0.1996], ["O", 0.8537, 0.4597, 0.9653], ["O", 0.2573, 0.6796, 0.035], ["Zr", 0.509, 0.798, 0.2104], ["Zr", 0.5968, 0.6294, 0.9451], ["O", 0.8272, 0.7875, 0.7419], ["O", 0.6369, 0.3485, 0.8429], ["O", 0.3343, 0.227, 0.8408], ["O", 0.4326, 0.5848, 0.8675], ["O", 0.7652, 0.755, 0.4993], ["Zr", 0.9803, 0.3477, 0.8976], ["O", 0.8591, 0.6479, 0.2442], ["Zr", 0.4931, 0.4403, 0.1923], ["Zr", 0.0224, 0.6246, 0.3305], ["O", 0.4146, 0.3864, 0.651], ["O", 0.3213, 0.8458, 0.2293], ["O", 0.6981, 0.5972, 0.797], ["O", 0.999, 0.15, 0.267], ["Zr", 0.4965, 0.9689, 0.6934], ["Zr", 0.3481, 0.7692, 0.8902], ["O", 0.3516, 0.9136, 0.561], ["O", 0.5124, 0.3001, 0.0595], ["O", 0.4205, 0.4462, 0.3779], ["Zr", 0.1766, 0.5316, 0.0907], ["O", 0.0695, 0.2712, 0.0539], ["O", 0.2742, 0.2882, 0.4806], ["O", 0.7181, 0.1009, 0.3972], ["O", 0.0639, 0.4299, 0.3987], ["O", 0.8375, 0.0816, 0.6974], ["Mg", 0.8148, 0.1605, 0.263], ["O", 0.0191, 0.5038, 0.1677], ["Mg", 0.7592, 0.1798, 0.5552], ["Zr", 0.3036, 0.8013, 0.4236], ["O", 0.0603, 0.0755, 0.8736], ["O", 0.9243, 0.2528, 0.5382], ["O", 0.8805, 0.4608, 0.7222], ["Zr", 0.9437, 0.7745, 0.5727], ["O", 0.5724, 0.3029, 0.3014], ["O", 0.1711, 0.4674, 0.6275], ["Mg", 0.6893, 0.4455, 0.6912], ["O", 0.0384, 0.92, 0.673], ["O", 0.3577, 0.9497, 0.8124], ["O", 0.5442, 0.9725, 0.2633], ["O", 0.1003, 0.7778, 0.4556], ["O", 0.1265, 0.9965, 0.1296], ["Mg", 0.5003, 0.6018, 0.4258], ["Zr", 0.7072, 0.3114, 0.0279], ["Zr", 0.9902, 0.4175, 0.5806], ["Zr", 0.0302, 0.9576, 0.3241], ["O", 0.8993, 0.9295, 0.4447], ["O", 0.6427, 0.4907, 0.0785], ["O", 0.4423, 0.1415, 0.6103], ["O", 0.2058, 0.595, 0.2897], ["O", 0.4037, 0.1468, 0.3476], ["O", 0.8784, 0.9518, 0.9601], ["O", 0.8496, 0.2119, 0.9424], ["O", 0.5223, 0.6119, 0.2398], ["O", 0.337, 0.6266, 0.5101], ["Mg", 0.3386, 0.2768, 0.0126], ["Mg", 0.4202, 0.5702, 0.6797], ["Mg", 0.2192, 0.9122, 0.6759], ["Zr", 0.6629, 0.7393, 0.65], ["O", 0.5921, 0.084, 0.8111], ["O", 0.204, 0.9878, 0.3787], ["O", 0.1846, 0.8757, 0.9227], ["O", 0.2672, 0.7226, 0.7301], ["O", 0.0999, 0.4949, 0.9104], ["O", 0.3609, 0.1085, 0.0845], ["Mg", 0.2579, 0.0555, 0.9125], ["Mg", 0.1709, 0.8196, 0.1068], ["O", 0.3148, 0.4132, 0.1213], ["O", 0.9539, 0.5973, 0.5071], ["Mg", 0.2438, 0.2847, 0.6758], ["Zr", 0.8514, 0.8065, 0.1266], ["Zr", 0.5023, 0.2507, 0.7641], ["Zr", 0.4732, 0.2814, 0.4668], ["O", 0.5342, 0.7904, 0.7686], ["O", 0.6867, 0.1477, 0.1192], ["O", 0.6993, 0.8216, 0.2312], ["O", 0.583, 0.5802, 0.592]]}, "run_times": ["r²SCAN and HSE06 on the channel's crystal in our DFT code (8 atoms): 26 s on 16 vCPUs (Intel Xeon).", "melt, quench and vibrations of the glass with PET-MAD, 6 runs (104 atoms): 2,075 to 2,590 s each on 4 vCPUs (AMD EPYC).", "r²SCAN relaxation of the glass in our DFT code, 6 runs (104 atoms): 105 to 315 s each on 16 vCPUs (AMD EPYC, Intel Xeon).", "levels of the glass in our DFT code, once with HSE06 and twice with dielectric-dependent PBE0, 6 runs (104 atoms): 206 to 474 s each on 16 vCPUs (AMD EPYC, Intel Xeon).", "melt and quench of the insulator on the channel with PET-MAD, 10 runs (221 atoms): 810 to 1,587 s each on 16 vCPUs (AMD EPYC, Intel Xeon).", "r²SCAN relaxation of the stack in our DFT code, 10 runs (221 atoms): 81 to 308 s each on 16 vCPUs (AMD EPYC, Intel Xeon)."]}